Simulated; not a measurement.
{"material": "amorphous SiO₂/largely crystalline HfO₂ with an oxide layer of 75% Th and 25% Mo", "family": "dipole layers between amorphous silica and largely crystalline hafnia", "design": {"dopant": "Mo", "codopant": "Th", "share": 75}, "added_cations_1e14_per_cm2": {"Mo": 1.81, "Th": 5.44}, "method": "Learned potentials made this structure. NEP89 quenched the two films, and PET-MAD relaxed them, and then, with every mass set to 25 u, melted the middle of the stack at 5000 K, held it at 3200 K for 4.5 ps, cooled it to 1400 K in 9 ps and then to 100 K, and relaxed it. r²SCAN at 500 eV (PAW, Γ point, dipole correction) then relaxed it for up to 12 steps, towards 0.12 eV/Å. Atoms tagged 0 stayed where the potentials put them, and those tagged 2 moved as one body. The undoped stacks' and crystalline oxides' values were calculated beforehand in the DFT code, with the same PAW files. A threshold shift is the vacuum step of a blank, which is the same stack with a layer of HfO₂, less this stack's.", "check_against_measurements": "This method missed its check: for six elements, differences between mean shifts were 0.32 V off, where 0.25 was allowed and predicting no change gives 0.44. That supports a large change's direction, and not its size. The other quantities are unchecked. No measured shift was compared for Mo. No measured shift was compared for Th.", "limits": "There is no silicon channel, gate metal or fixed charge, and the layer was put at the interface by hand. The potentials have no explicit long-range electrostatics. PET-MAD's energies favour large dipoles more than r²SCAN's do, so it probably exaggerates differences between layers. The slab's free faces can set its gap. The melt's height is fixed by an assumed volume for each oxide, which the added thickness mostly repeats.", "note": "This is one small glass. Its step scatters from glass to glass by 0.6 to 1.2 V, depending on the layer, so only the mean of many is a prediction. A state's shares are as the DFT code divides it among the atoms, and another division would give other shares.", "zero_of_the_shifts": "The blank only adds HfO₂ to HfO₂, which should shift nothing, yet its vacuum step lies 0.26 ± 0.05 V from that of the stack with no layer, for an unknown cause. So the zero of these shifts is unsure by about that much, and those from the blank were mostly more negative than the measured ones.", "threshold_shift_of_all_cells_V": {"mean": -0.302, "standard_error": 0.068, "cells": 125, "mean_from_the_stack_with_no_layer": -0.033}, "r2SCAN": {"vacuum_step_hafnia_less_silica_eV": -1.653, "slab_gap_eV": 3.554, "highest_filled_state_shares": {"O": 0.94, "Si": 0.02, "Hf": 0.02, "Th": 0.02, "Mo": 0.0}, "lowest_empty_state_shares": {"O": 0.39, "Si": 0.0, "Hf": 0.02, "Th": 0.06, "Mo": 0.53}, "threshold_shift_V": 0.031, "largest_force_left_eV_per_angstrom": 0.076, "dopants": {"Mo": {"effective_coordination_number": 3.9, "oxygen_bond_angstrom": 1.764, "share_of_its_oxygens_on_Si": 0.0, "share_of_its_oxygens_on_Hf": 0.25}, "Th": {"effective_coordination_number": 6.08, "oxygen_bond_angstrom": 2.368, "share_of_its_oxygens_on_Si": 0.29, "share_of_its_oxygens_on_Hf": 0.54}}, "Si_O_Si_bridges": 44, "oxygens_on_one_Si": 8, "O_O_bonds": 0}, "structure_from_the_learned_potentials": {"cell_angstrom": [10.5, 10.5, 30.0], "elements": "O Si O Si O O O Si Si Si Si O O O O O O O Si O O O O O O O O Si Si O O O Si Si Si Si O O O O O Si O Si Si O O Si O O O Si Si Si O O Si O O O O O O O O O O Si Si O O Si O O O O Hf O Hf O Hf O O O O O O O Hf O O O O Hf O Hf Hf Hf Hf Hf O O O O O O O O Hf Hf O O O O O O O O Hf Hf O O Hf O Hf O O Hf O Hf O Hf O O Hf O Hf O Hf Hf O Hf O O O O Th O Th Mo O Th O O O O O O O O O Th O O Th Th O O O Mo", "tags": "11100011011101111000110011011101001011001111000111100000000100000100000112211211111112122112122122112222121111211122211212222222211211212212112211111111111111111111111111", "positions_angstrom": [[10.132, 8.861, 12.688], [5.858, 4.251, 13.413], [6.233, 2.734, 9.626], [8.991, 2.382, 6.41], [5.299, 9.043, 7.309], [9.316, 6.219, 5.324], [1.345, 9.053, 14.503], [7.72, 0.885, 11.642], [4.609, 7.704, 7.892], [1.229, 1.83, 11.767], [5.324, 2.368, 10.943], [8.366, 1.826, 12.781], [9.418, 9.768, 7.672], [0.652, 0.825, 12.905], [7.195, 5.53, 10.0], [3.008, 6.506, 11.581], [4.238, 5.22, 9.666], [3.86, 3.095, 8.198], [1.38, 1.75, 6.769], [6.755, 5.609, 5.317], [4.591, 4.971, 14.122], [4.449, 7.762, 9.494], [10.026, 8.776, 5.323], [5.055, 3.831, 6.058], [5.226, 3.502, 12.105], [8.341, 1.347, 10.202], [8.08, 2.36, 7.764], [4.259, 6.581, 10.602], [0.339, 4.376, 10.479], [8.296, 7.25, 11.66], [10.437, 7.407, 7.522], [0.107, 4.58, 18.816], [5.292, 5.45, 5.99], [2.692, 6.386, 6.341], [2.846, 1.162, 9.49], [8.342, 5.941, 8.95], [5.566, 6.757, 11.561], [9.724, 5.205, 9.593], [0.071, 2.704, 6.682], [8.96, 0.892, 5.706], [1.804, 4.296, 9.704], [0.263, 9.958, 13.715], [2.171, 2.92, 12.51], [9.109, 8.656, 11.481], [9.948, 10.167, 6.173], [8.339, 5.241, 7.509], [8.464, 3.611, 5.491], [7.335, 1.695, 9.006], [7.987, 9.798, 11.666], [0.338, 5.107, 11.945], [7.841, 4.022, 19.536], [4.161, 2.634, 6.675], [5.199, 0.071, 7.824], [8.218, 5.172, 5.89], [0.951, 0.298, 6.171], [2.693, 2.35, 6.004], [10.4, 7.28, 5.891], [2.547, 5.174, 7.434], [3.906, 0.121, 8.802], [9.988, 8.706, 10.075], [8.208, 7.57, 8.791], [5.4, 6.366, 7.357], [3.919, 6.022, 5.307], [6.625, 0.3, 8.532], [1.715, 1.569, 8.332], [1.838, 0.752, 10.689], [4.995, 1.237, 6.698], [9.597, 8.398, 8.522], [3.162, 4.442, 8.762], [3.12, 7.67, 7.235], [1.366, 6.71, 5.489], [7.071, 6.224, 11.461], [9.067, 3.198, 16.438], [1.875, 9.659, 24.689], [1.876, 6.161, 24.693], [0.318, 6.131, 20.954], [4.318, 4.37, 20.518], [1.874, 2.658, 24.689], [9.373, 0.795, 20.528], [0.947, 9.597, 17.148], [4.348, 1.139, 20.39], [3.194, 2.869, 19.84], [2.987, 0.447, 19.002], [5.535, 6.084, 21.092], [8.666, 5.852, 14.797], [4.28, 4.411, 22.68], [8.04, 0.789, 18.868], [9.53, 4.416, 22.678], [3.026, 7.909, 24.265], [5.347, 9.772, 20.787], [2.63, 8.786, 20.397], [9.534, 7.908, 22.68], [6.156, 9.761, 14.424], [3.023, 0.909, 24.262], [6.801, 0.911, 22.876], [1.372, 7.834, 16.111], [0.44, 9.659, 23.16], [5.691, 6.16, 23.164], [4.173, 7.728, 20.576], [9.397, 7.909, 20.57], [9.527, 0.915, 22.677], [1.555, 4.411, 22.875], [9.566, 9.663, 24.628], [9.564, 2.663, 24.629], [8.29, 6.186, 20.845], [9.568, 6.16, 24.635], [6.108, 6.989, 15.585], [1.054, 2.238, 16.762], [1.393, 9.694, 19.144], [9.53, 4.473, 20.538], [6.805, 4.412, 22.874], [7.552, 5.655, 17.467], [10.204, 2.629, 21.025], [5.515, 7.73, 19.103], [4.276, 0.91, 22.679], [7.127, 6.16, 24.692], [4.317, 9.662, 24.637], [0.178, 9.713, 20.983], [6.801, 9.534, 19.265], [8.272, 0.911, 24.261], [0.144, 0.792, 18.996], [4.317, 6.158, 24.633], [8.276, 7.91, 24.264], [1.56, 7.91, 22.873], [3.023, 4.408, 24.263], [7.124, 2.662, 24.69], [6.807, 7.909, 22.875], [5.687, 2.662, 23.163], [7.126, 9.659, 24.69], [0.36, 4.201, 16.671], [5.388, 1.477, 18.7], [5.688, 9.659, 23.164], [8.145, 9.623, 20.837], [5.362, 4.791, 18.834], [0.438, 2.661, 23.16], [0.304, 7.882, 19.101], [8.274, 4.411, 24.263], [1.552, 0.91, 22.873], [1.38, 6.182, 18.905], [0.44, 6.162, 23.164], [5.469, 2.714, 21.088], [6.884, 6.148, 19.423], [4.282, 7.916, 22.682], [4.314, 2.66, 24.632], [3.055, 5.992, 20.127], [0.496, 4.24, 14.672], [9.725, 0.764, 16.843], [8.0, 7.917, 19.023], [2.289, 5.055, 13.122], [5.907, 0.048, 15.895], [7.15, 5.101, 12.66], [8.959, 3.664, 13.778], [2.379, 4.572, 17.4], [4.86, 3.542, 16.648], [4.26, 0.733, 15.982], [7.233, 1.258, 16.197], [3.833, 2.096, 10.428], [0.299, 6.3, 16.845], [8.618, 8.29, 16.248], [9.744, 0.078, 14.829], [6.188, 9.445, 17.275], [3.19, 2.236, 17.505], [6.092, 1.094, 11.61], [2.68, 7.338, 17.621], [4.185, 5.742, 16.434], [6.87, 3.067, 17.723], [0.095, 2.792, 10.97], [2.548, 6.458, 15.082], [6.804, 3.51, 14.487], [7.817, 6.783, 16.019]]}, "structure_after_r2SCAN": {"cell_angstrom": [10.5, 10.5, 30.0], "elements": "O Si O Si O O O Si Si Si Si O O O O O O O Si O O O O O O O O Si Si O O O Si Si Si Si O O O O O Si O Si Si O O Si O O O Si Si Si O O Si O O O O O O O O O O Si Si O O Si O O O O Hf O Hf O Hf O O O O O O O Hf O O O O Hf O Hf Hf Hf Hf Hf O O O O O O O O Hf Hf O O O O O O O O Hf Hf O O Hf O Hf O O Hf O Hf O Hf O O Hf O Hf O Hf Hf O Hf O O O O Th O Th Mo O Th O O O O O O O O O Th O O Th Th O O O Mo", "tags": "11100011011101111000110011011101001011001111000111100000000100000100000112211211111112122112122122112222121111211122211212222222211211212212112211111111111111111111111111", "positions_angstrom": [[10.26, 8.699, 12.65], [5.997, 4.202, 13.412], [6.278, 2.716, 9.655], [8.991, 2.382, 6.41], [5.299, 9.043, 7.309], [9.316, 6.219, 5.324], [1.537, 9.016, 14.38], [7.798, 0.874, 11.636], [4.609, 7.704, 7.892], [1.242, 1.786, 11.726], [5.379, 2.299, 10.961], [8.409, 1.879, 12.733], [9.418, 9.768, 7.672], [0.66, 0.745, 12.82], [7.173, 5.53, 9.969], [2.984, 6.526, 11.543], [4.239, 5.214, 9.674], [3.86, 3.095, 8.198], [1.38, 1.75, 6.769], [6.755, 5.609, 5.317], [4.713, 4.925, 14.083], [4.456, 7.766, 9.49], [10.026, 8.776, 5.323], [5.055, 3.831, 6.058], [5.321, 3.395, 12.162], [8.391, 1.296, 10.171], [8.08, 2.36, 7.764], [4.255, 6.589, 10.591], [0.339, 4.347, 10.469], [8.289, 7.252, 11.622], [10.437, 7.407, 7.522], [0.383, 4.54, 18.689], [5.292, 5.45, 5.99], [2.692, 6.386, 6.341], [2.872, 1.177, 9.476], [8.342, 5.941, 8.95], [5.558, 6.739, 11.561], [9.716, 5.195, 9.612], [0.071, 2.704, 6.682], [8.96, 0.892, 5.706], [1.808, 4.286, 9.709], [0.383, 9.847, 13.626], [2.178, 2.866, 12.481], [9.177, 8.615, 11.479], [9.948, 10.167, 6.173], [8.339, 5.241, 7.509], [8.464, 3.611, 5.491], [7.36, 1.674, 9.008], [8.136, 9.809, 11.739], [0.328, 5.023, 11.964], [8.132, 4.02, 19.331], [4.161, 2.634, 6.675], [5.199, 0.071, 7.824], [8.218, 5.172, 5.89], [0.951, 0.298, 6.171], [2.693, 2.35, 6.004], [10.4, 7.28, 5.891], [2.547, 5.174, 7.434], [3.906, 0.121, 8.802], [10.025, 8.681, 10.06], [8.208, 7.57, 8.791], [5.4, 6.366, 7.357], [3.919, 6.022, 5.307], [6.625, 0.3, 8.532], [1.715, 1.569, 8.332], [1.871, 0.728, 10.656], [4.995, 1.237, 6.698], [9.597, 8.398, 8.522], [3.162, 4.442, 8.762], [3.12, 7.67, 7.235], [1.366, 6.71, 5.489], [7.067, 6.226, 11.428], [9.298, 3.171, 16.338], [2.172, 9.613, 24.529], [2.173, 6.115, 24.534], [0.616, 6.079, 20.801], [4.619, 4.324, 20.357], [2.17, 2.612, 24.53], [9.672, 0.751, 20.355], [1.215, 9.58, 17.015], [4.672, 1.099, 20.206], [3.505, 2.832, 19.666], [3.283, 0.404, 18.862], [5.843, 6.04, 20.934], [8.906, 5.916, 14.583], [4.577, 4.365, 22.52], [8.363, 0.708, 18.675], [9.826, 4.37, 22.519], [3.323, 7.864, 24.105], [5.655, 9.72, 20.62], [2.923, 8.708, 20.234], [9.83, 7.863, 22.52], [6.372, 9.714, 14.269], [3.319, 0.863, 24.102], [7.098, 0.866, 22.716], [1.574, 7.795, 15.993], [0.737, 9.613, 23.0], [5.988, 6.114, 23.004], [4.482, 7.681, 20.411], [9.677, 7.874, 20.414], [9.823, 0.869, 22.517], [1.852, 4.365, 22.715], [9.863, 9.617, 24.468], [9.861, 2.617, 24.47], [8.586, 6.148, 20.703], [9.865, 6.115, 24.476], [6.334, 6.989, 15.412], [1.289, 2.218, 16.572], [1.691, 9.646, 19.001], [9.792, 4.426, 20.381], [7.102, 4.366, 22.714], [7.78, 5.639, 17.263], [10.477, 2.587, 20.868], [5.799, 7.666, 18.921], [4.573, 0.864, 22.52], [7.424, 6.114, 24.533], [4.614, 9.616, 24.478], [0.48, 9.673, 20.83], [7.098, 9.491, 19.088], [8.569, 0.865, 24.102], [0.465, 0.765, 18.854], [4.614, 6.112, 24.473], [8.573, 7.864, 24.104], [1.857, 7.864, 22.714], [3.319, 4.362, 24.104], [7.421, 2.617, 24.531], [7.104, 7.863, 22.716], [5.984, 2.616, 23.004], [7.423, 9.613, 24.53], [0.582, 4.173, 16.578], [5.705, 1.427, 18.537], [5.985, 9.614, 23.005], [8.438, 9.583, 20.679], [5.65, 4.767, 18.68], [0.734, 2.615, 23.001], [0.578, 7.844, 18.952], [8.571, 4.365, 24.103], [1.848, 0.864, 22.713], [1.66, 6.138, 18.797], [0.736, 6.116, 23.004], [5.769, 2.675, 20.935], [7.186, 6.094, 19.267], [4.579, 7.87, 22.523], [4.611, 2.614, 24.472], [3.357, 5.941, 19.97], [0.707, 4.272, 14.58], [9.988, 0.721, 16.71], [8.288, 7.868, 18.872], [2.394, 5.021, 13.082], [6.152, 0.009, 15.737], [7.203, 5.077, 12.589], [9.174, 3.739, 13.621], [2.611, 4.548, 17.27], [5.05, 3.527, 16.55], [4.513, 0.726, 15.822], [7.483, 1.21, 16.021], [3.879, 2.08, 10.438], [0.511, 6.266, 16.722], [8.858, 8.276, 16.137], [9.858, -0.074, 14.746], [6.426, 9.406, 17.119], [3.405, 2.165, 17.344], [6.159, 1.012, 11.583], [2.912, 7.324, 17.497], [4.414, 5.751, 16.348], [7.109, 3.074, 17.473], [0.108, 2.752, 10.933], [2.761, 6.452, 14.975], [7.011, 3.592, 14.508], [8.043, 6.791, 15.843]]}, "run_times": ["melt and quench of 2 cells with the learned potential PET-MAD, 64 runs (170 atoms): 2,316 to 6,025 s each on 4 vCPUs (AMD EPYC, Intel Xeon).", "r²SCAN relaxation, 127 runs (170 atoms): 137 to 1,621 s each on 16 vCPUs (AMD EPYC, Intel Xeon).", "HSE06 single point, 4 runs (170 atoms): 528 to 2,302 s each on 16 vCPUs (AMD EPYC, Intel Xeon)."]}